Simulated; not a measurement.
{"film": "amorphous In–Ga–Zn oxide (In:Ga:Zn = 2:1:2)", "defect": "one H in an oxygen vacancy", "method": "Plane-wave PAW DFT in VASP 6.6.1, with the potentials In_d, Ga_d_GW, Zn, O and H, at 450 eV, in a periodic amorphous cell of about 72 metal atoms, made self-consistent at the one k-point (¼, ¼, ¼). Each run begins with a rough one in PBEsol, which in a charged cell gives a BRMIX warning, as it starts from neutral atoms. Every run is a single point at a structure that r²SCAN relaxed in our DFT code, in a cell that a learned potential had quenched. A defect's structure is a minimum from a search about one site. It needn't be the lowest there, nor its charge the stable one. The cell has one defect for about 100 O, and a uniform background cancels any charge. Its O are matched to the perfect film's by the least movement, which also names any vacant site, and a distance from the defect is from the nearest of that site and its H. r²SCAN and LAK are meta-GGAs, and HSE06 is a screened hybrid. A shift is a core electron's binding energy, as XPS sees it, less its element's mean in the perfect cell. An initial-state shift has no hole, and is that of the depth of r²SCAN's 1s level, for the metals too. A shift with the hole comes from the cost in total energy of taking an electron from one atom's O 1s, In 3d, Ga 2p or Zn 2p shell and out of the cell, while the valence electrons relax, without spin, and the atoms and the other core electrons are held. That cost less the 1s level's depth is set against its mean over eight O, or two atoms of that metal, drawn at random from the perfect cell, and the difference is added to the initial-state shift. A defect's cell is aligned with the perfect one on the levels of the half of the atoms that lie furthest from the defect. The atoms described are any hydroxyl's O, the nearest metal to any H on metal and, where electrons are trapped, the nearby metal or pair of metals whose spheres gain most s electrons in r²SCAN. Beside an H, those must also match the metals that hold the electrons in our DFT code. If that leaves no O or no metal, the most changed one is added, which is that within 4 Å whose 1s level the defect moves most, up or down. In, Ga and Zn count as bonded to O within 2.65, 2.35 and 2.5 Å, and to H within 2.45, 2.2 and 2.25, and H to O within 1.3.", "film's_making": "The film is modelled by 7 cubic, periodic and stoichiometric cells of 161 atoms, with no surface and no hydrogen of their own. A learned potential cooled each from a melt, at 10 K/ps from 1,900 to 700 K, at no pressure. 1 more of this film's cells was dropped for beginning to crystallise. r²SCAN relaxed the cells to zero pressure, though a cube keeps a shear stress of about 1 GPa, and aged them: it put a vacancy (neutral, and +2) or a proton at each O, or a hydride beside each metal atom, relaxed, undid that and relaxed again, and kept any form that was over 0.04 eV lower with no O–O or metal–metal bond. A wider search can still find lower ones. A sputtered or ALD film isn't made so, and its structure may differ.", "known_errors": "An initial-state shift can have the wrong sign beside a defect: in our first 450 or so defects, r²SCAN's hole added 0.4 to 1.0 eV at a hydroxyl, and took 0.3 to 1.0 eV from a metal with trapped electrons, 0.2 ± 0.1 from a hydride's metal and 0.1 ± 0.2 from an O beside a vacancy. Beside a charged defect that was alone, with no free carriers, the shifts would be roughly 0.2 eV higher for each positive charge and lower for each negative one, which can be 100% of them, and that isn't added. The few drawn atoms leave the zero of the shifts with a hole unsure by about 0.04 eV, or 8% of a shift of 0.5 eV. In five defects' cells, a cutoff of 600 eV or four k-points moved r²SCAN's shifts by at most 0.01 eV, or 2% of their mean size. Between gases, such shifts were within about 5% of those of PySCF with all electrons, though each metal had only two or three gases. No larger cell was tried, and no second code has repeated a film.", "lab_check": "Against hydroxyls' measured O 1s shifts in eight crystalline hydroxides and oxyhydroxides, r²SCAN's were 14% (0.16 eV) off on average, mostly too small, which passes our bar of 25%. LAK's and HSE06's were 12% off. In amorphous InGaZnO₄, ZnGa₂O₄ and ZnAl₂O₄, seven separations of O 1s from a metal's line, less the same in that metal's own oxide, were 92% (0.23 eV) off in r²SCAN, which misses that bar, though the sources themselves scatter by 0.1 to 0.3 eV. The shifts of metal–metal bonds in GaSe and InSe had the right sign and were 33% too small, but are too few for a test. No shift at a vacancy or a hydride was checked.", "series": "XPS shifts: single H atoms in oxygen vacancies in amorphous In–Ga–Zn oxide (In:Ga:Zn = 2:1:2)", "cell": {"name": "cell 6, site 117", "atoms_with_no_defect": "In28 Ga14 Zn28 O91", "side_Å": 12.82, "film's_density_g/cm³": 6.03}, "charge": "+1", "hydrogen_is": "H on metal", "metals_about_the_vacant_site_in_the_perfect_film": "In2Zn", "atoms_within_4_Å_of_the_defect_or_described_below,_by_their_numbers_in_this_cell,_xyz_in_Å": "the vacant site: -0.24 -0.12 0.03; H 160: 0.00 0.00 0.00; Zn 66: 1.58 0.46 0.90; In 7: 0.23 -1.00 -1.68; In 16: -1.20 1.49 1.05; O 146: -0.56 -1.89 1.99; O 111: 0.51 1.43 2.24; O 81: 1.06 0.91 -2.34; Zn 52: -1.64 -2.62 0.48; O 97: -2.51 0.13 1.87; O 148: -1.02 2.75 -0.50; O 113: 2.26 -1.30 1.44; O 124: -0.64 -2.92 -1.16; O 76: 2.07 -1.99 -1.19; O 75: 2.71 1.62 -0.15; O 103: -1.78 -1.00 -2.59; In 18: 0.07 2.75 -2.21; Ga 41: -1.82 -1.14 3.07; Ga 36: 1.11 -2.62 2.21; O 144: -3.49 -1.90 -0.03; Zn 42: 2.97 1.36 -2.03; Ga 30: -4.05 -0.41 0.97; O 122: -4.10 0.75 -0.49", "atoms": [{"line": "O 1s of atom 111", "is": "the most changed O within 4 Å", "neighbours_(and_how_many_O_each_metal_has)": "Ga at 1.84 Å (4 O), Zn at 1.97 Å (3 O), In at 2.08 Å (4 O)", "from_the_defect_Å": 2.7, "in_the_perfect_film": "Ga at 1.81 Å (4 O), Zn at 2.00 Å (4 O), In at 2.11 Å (5 O)", "moved_from_there_Å": 0.04, "initial-state_shift_in_r²SCAN_eV": 0.17, "of_which_the_change_from_the_perfect_film_eV": 0.56, "shift_with_the_hole_eV": {"r²SCAN": 0.3, "LAK": 0.32, "HSE06": 0.32}}, {"line": "Zn 2p of atom 66", "is": "the nearest metal to an H on metal", "neighbours": "O at 1.92, 1.96 and 1.97 Å; H at 1.87 Å; nearest metal In at 2.96 Å", "from_the_defect_Å": 1.87, "in_the_perfect_film": "O at 1.96, 1.97, 2.00 and 2.00 Å; nearest metal In at 2.90 Å", "moved_from_there_Å": 0.12, "initial-state_shift_in_r²SCAN_eV": 0.8, "of_which_the_change_from_the_perfect_film_eV": 0.97, "shift_with_the_hole_eV": {"r²SCAN": 0.68, "LAK": 0.68, "HSE06": 0.7}}], "other_atoms_within_4_Å": {"columns": "the atom (and its neighbours), its distance from the defect in Å, its initial-state shift in r²SCAN, and the change in that from the perfect film, in eV", "rows": ["In 7 (5 O and 1 H, was 6 O) 1.97 0.17 0.74", "In 16 (4 O and 1 H, was 5 O) 2.13 0.05 0.77", "O 146 (Ga2Zn) 2.65 0.58 0.28", "O 81 (In3Zn) 2.73 0.34 0.18", "Zn 52 (4 O) 2.90 0.19 0.21", "O 97 (InGa2) 2.94 0.54 0.25", "O 148 (In2Zn) 2.97 -0.36 0.35", "O 113 (Ga2Zn2) 2.98 0.62 0.15", "O 124 (In3Zn) 3.06 0.33 0.29", "O 76 (In2GaZn) 3.11 -0.32 0.15", "O 75 (GaZn2) 3.16 0.19 0.14", "O 103 (In3Zn) 3.16 0.07 0.17", "In 18 (5 O, was 4 O) 3.53 -0.28 0.05", "Ga 41 (4 O) 3.57 0.26 0.09", "Ga 36 (4 O) 3.58 0.29 0.10", "O 144 (InGaZn2) 3.71 0.37 0.07", "Zn 42 (4 O) 3.85 0.16 0.10", "Ga 30 (4 O) 3.94 -0.02 0.07", "O 122 (In2Ga) 3.99 -0.03 0.00"]}, "initial-state_shifts_in_r²SCAN_of_the_cell's_90_O": {"mean_change_from_the_perfect_film_of_the_12_within_4_Å_eV": 0.22, "greatest_eV": {"here": 0.71, "at_the_same_sites_in_the_perfect_film": 0.73}, "number_over_+0.8_eV": {"here": 0, "at_the_same_sites_in_the_perfect_film": 0}}, "rough_addition_to_the_shifts_beside_the_defect_if_it_were_alone,_with_no_background_or_free_carriers,_as_a_point_charge_in_the_film's_calculated_static_permittivity_eV": 0.2, "mean_seconds_for_one_hole_on_16_vCPUs,_with_the_last_two_starting_from_r²SCAN's_orbitals": {"the start in PBEsol": 226, "r²SCAN": 406, "LAK": 528, "HSE06": 2455}, "run_times": ["r²SCAN ground state, with core levels and field gradients, in VASP, 2 runs (161 atoms): 481 to 683 s each on 16 vCPUs (AMD EPYC, Intel Xeon).", "single points with a core hole in r²SCAN, then LAK, then HSE06, in VASP, 2 runs (161 atoms): 2,853 to 4,380 s each on 16 vCPUs (AMD EPYC, Intel Xeon).", "LAK ground state, with core levels and field gradients, in VASP (161 atoms): 612 s on 16 vCPUs (AMD EPYC).", "HSE06 ground state, with core levels and field gradients, in VASP (161 atoms): 3,840 s on 16 vCPUs (AMD EPYC)."]}